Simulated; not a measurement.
{"formula": "Na6ZnF12", "space_group": "R-3", "property": "a calculation that gave no result", "of": {"calculation": "magnetocrystalline anisotropy", "settings": {"functional": "r2SCAN", "self-consistent": false}}, "method": {"name": "magnetocrystalline anisotropy, for the crystal as relaxed in r²SCAN", "program": "dft"}, "notes": ["The remaining notes are on the crystal's structure and ground state.", "r²SCAN can give a metal moments that are too large, or that the real one lacks, and can choose the wrong order."], "caution": "The crystal's structure or ground state is in some doubt; see the notes after the results.", "structure": {"cell": {"a": 9.708, "c": 9.16}, "sites": [["Na", "18f", 0.0559, 0.4729, 0.3228], ["Zn", "3a", 0, 0, 0], ["F", "18f", 0.0471, 0.1882, 0.888], ["F", "18f", 0.0802, 0.25, 0.3936]], "relaxed_in": "r²SCAN", "starting_structure": "a calculated one from the Alexandria database"}, "ground_state": {"method": "r²SCAN", "program": "dft", "energy_above_hull_meV_per_atom": 29, "magnetic_order": "ferromagnetic"}, "notes_on_the_results": {"notes": ["The anisotropy is not settled, since the spins' response to spin–orbit coupling comes out unstable. An unstable response may be the method's fault, or the calculated collinear order may be no minimum.", "The remaining notes are on the crystal's structure and ground state.", "Its largest moments lie on anions, and r²SCAN could have missed a gap that needs a distortion, or an order of the orbitals or charges.", "The ground state's Fermi level lies about 0.2 eV above a gap of about 0.3 eV, with 1 electron between them for every 19 atoms. The crystal's carriers and moments are those of holes in its anions' p bands. A functional without exact exchange spreads such holes too far, and so can a hybrid on the same symmetric structure. A real crystal would probably trap them, on single anions or in bonds between two, and not be a magnetic metal."]}, "run_times": {"this_calculation": ["r²SCAN single point with force-theorem magnetic anisotropy, stopped by an error, 3 runs (19 atoms, 160 k-points, spin-polarised): 25 s to 1.8 min each on 16 vCPUs, summing to 2.7 min."]}}